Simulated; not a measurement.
{"formula": "KCeO2", "space_group": "R-3m", "property": "electric field gradients and quadrupole couplings", "method": {"name": "r²SCAN+U (U = 1 eV on Ce)", "program": "dft", "known_error": "In our tests on 74 crystals, none a known magnet or with a U, 83 quadrupole couplings lay typically 10% from the measured ones, but small ones can be far off, and in four salts with nearly degenerate d orbitals Fe's Mössbauer splittings were mostly 1.6 to 3 times too large."}, "notes": ["The gradients are for atoms at rest. Vzz is the tensor's principal value of largest size. A coupling is the size of eQVzz/h, for the isotope's tabulated quadrupole moment Q (Stone, IAEA, INDC(NDS)-0833, 2021).", "Spin–orbit coupling is left out, which can move the gradients at and beside Ce. In our tests it moved some heavy elements' by next to nothing, and Bi's in Bi₂Se₃ by over half.", "The gradients are those of the magnetic state, whose order, uneven filling of the orbitals or slight distortion can give a site a gradient or an asymmetry that the structure's symmetry forbids. Where it makes a site's atoms differ, the largest is given. An NQR line leaves out the hyperfine field of that order, which would split it.", "The remaining notes are on the crystal's structure and ground state.", "In our tests on UO₂, CeO₂ and CeF₃, the gap in r²SCAN+U was about 1 to 3 eV too narrow (against the measured gaps in Chen and Kaltsoyannis, J. Phys. Chem. C 126, 11426, 2022; Lukens et al., Chemical Science, 2023; and Itoh et al., Journal of Luminescence, 2009).", "r²SCAN+U can choose the wrong magnetic order, or give one to a crystal that really has none."], "caution": "The crystal's structure or ground state is in some doubt; see the notes after the results.", "structure": {"cell": {"a": 3.66, "c": 18.636}, "sites": [["K", "3a", 0, 0, 0], ["Ce", "3b", 0, 0, 0.5], ["O", "6c", 0, 0, 0.2307]], "relaxed_in": "r²SCAN+U (U = 1 eV on Ce)", "starting_structure": "a calculated one from the Alexandria database"}, "values": {"sites": {"K": {"Vzz_1e21_V_per_m2": -2.39, "asymmetry": 0.0, "Vzz_axis": "along c", "isotope": "39K", "quadrupole_coupling_size_MHz": 3.49, "highest_NQR_line_MHz": 1.74}, "Ce": {"Vzz_1e21_V_per_m2": null}, "O": {"Vzz_1e21_V_per_m2": 0.95, "asymmetry": 0.0, "isotope": "17O", "quadrupole_coupling_size_MHz": 0.587, "highest_NQR_line_MHz": 0.176}}}, "ground_state": {"method": "r²SCAN+U", "program": "dft", "energy_above_hull_meV_per_atom": 0, "magnetic_order": "antiferromagnetic"}, "notes_on_the_results": {"notes": ["In 10²¹ V/m², Vzz comes out as +16.0 (asymmetry 0.01) at Ce. That isn't given as a value, since the f shell may be partly filled, and this calculation can't be relied on for which of its orbitals are filled.", "The remaining notes are on the crystal's structure and ground state.", "The electrons with a U may settle in several states, and this is the lowest that a search found in this cell."]}, "run_times": {"this_property": ["r²SCAN+U single point with electric field gradients (16 atoms, 128 k-points, spin-polarised): 41 s on 16 vCPUs (Intel Xeon)."]}}